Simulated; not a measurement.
{"formula": "Li8Ta2O9", "space_group": "P-1", "property": "point defect", "of": {"defect": "Ta on Li's site", "site": ["Li", "2i", 0.287, 0.6269, 0.0493]}, "method": {"name": "HSE06 supercell at one k-point, with the atoms held where r²SCAN left them after a search in PBEsol, and corrected for its size", "program": "VASP 6.6.1, with our DFT code for the band gap and the permittivities, and pydefect 0.10.1 for the correction", "known_error": "This sort of defect wasn't checked systematically, but donors' levels deeper than 0.1 eV were 0.3 eV from measured ones on average, and anion vacancies' 0.5 eV."}, "notes": ["Charges from +4 to −2 were calculated, in a supercell of 152 atoms whose images lie 8.8 Å apart. There, at one mean-value k-point, away from Γ, VASP relaxed 30 defect structures with PBEsol, and then, with r²SCAN, the best at each charge that the defect held. A relaxation stops, often at its first step in the second functional, once it is predicted to gain under 4 meV more in the first or 8 meV in the second, and that gain is counted. One that runs out of steps may have up to 50 meV left. The size correction (after Kumagai and Oba) uses a static permittivity of 15.5 to 18.0 by axis. Of three sites it is on the one that is lowest at a charge of +4, by 1.25 and 2.74 eV in PBEsol. Its other charges were started only there, and on another site its levels may differ. Of the 16 sites that Li has, only three were calculated.", "Each charge's spin was chosen at a k-point that splits degenerate levels, and in PBEsol unless another came close there, so a higher one may be the true one. Only the nearest neighbours are listed, so longer bonds may be left out.", "The remaining notes are on the crystal's structure and ground state.", "In a wide-gap oxide of Ti, V, Nb, Ta, Mo or W, the gap in r²SCAN is typically 0 to 15% below the measured edge of absorption, by our tests."], "caution": "Some of these results are doubtful; see the notes after them.", "structure": {"cell": {"a": 5.846, "b": 8.753, "c": 15.172, "alpha": 87.21, "beta": 79.21, "gamma": 70.63}, "sites": [["Li", "2i", 0.0259, 0.1259, 0.0415], ["Li", "2i", 0.0695, 0.6217, 0.4637], ["Li", "2i", 0.0909, 0.878, 0.7354], ["Li", "2i", 0.0976, 0.4095, 0.1404], ["Li", "2i", 0.1726, 0.6242, 0.237], ["Li", "2i", 0.1753, 0.8704, 0.5369], ["Li", "2i", 0.2061, 0.3729, 0.9603], ["Li", "2i", 0.242, 0.9095, 0.3479], ["Li", "2i", 0.287, 0.6269, 0.0493], ["Li", "2i", 0.2897, 0.3757, 0.764], ["Li", "2i", 0.3292, 0.1295, 0.4459], ["Li", "2i", 0.3716, 0.8388, 0.1587], ["Li", "2i", 0.4188, 0.379, 0.5219], ["Li", "2i", 0.4405, 0.877, 0.9794], ["Li", "2i", 0.4481, 0.1237, 0.2623], ["Li", "2i", 0.4727, 0.6602, 0.6468], ["Ta", "2i", 0.0077, 0.375, 0.3487], ["Ta", "2i", 0.1403, 0.1231, 0.8558], ["Ta", "2i", 0.2427, 0.129, 0.6391], ["Ta", "2i", 0.391, 0.6254, 0.8543], ["O", "2i", 0.0223, 0.355, 0.857], ["O", "2i", 0.0361, 0.1384, 0.5549], ["O", "2i", 0.0408, 0.874, 0.2524], ["O", "2i", 0.1021, 0.3766, 0.6591], ["O", "2i", 0.1005, 0.6351, 0.9401], ["O", "2i", 0.1304, 0.1434, 0.3433], ["O", "2i", 0.1459, 0.8889, 0.0632], ["O", "2i", 0.194, 0.6238, 0.7496], ["O", "2i", 0.205, 0.3852, 0.4359], ["O", "2i", 0.2641, 0.8733, 0.8414], ["O", "2i", 0.277, 0.6128, 0.5605], ["O", "2i", 0.3088, 0.3724, 0.247], ["O", "2i", 0.3413, 0.1117, 0.9426], ["O", "2i", 0.3591, 0.8968, 0.6425], ["O", "2i", 0.4217, 0.1255, 0.7501], ["O", "2i", 0.4231, 0.3627, 0.0569], ["O", "2i", 0.4753, 0.8556, 0.441], ["O", "2i", 0.4886, 0.6056, 0.1559]], "relaxed_in": "r²SCAN", "starting_structure": "a guess, made by putting other elements into another crystal's structure, and relaxing or resizing it with learned potentials"}, "values": {"host_band_gap_eV": 5.57, "stable_charges": [4, 2, 0, -1, -2], "further_charges_may_be_stable": true, "transition_levels": [{"charges": "+4/+2", "above_valence_band_eV": 3.62, "below_conduction_band_eV": 1.94}, {"charges": "+2/0", "above_valence_band_eV": 4.61, "below_conduction_band_eV": 0.95}, {"charges": "0/-1", "above_valence_band_eV": 5.39, "below_conduction_band_eV": 0.18}, {"charges": "-1/-2", "above_valence_band_eV": 5.41, "below_conduction_band_eV": 0.15}]}, "ground_state": {"method": "r²SCAN", "program": "our DFT code", "energy_above_hull_meV_per_atom": 0, "magnetic_order": "none"}, "notes_on_the_results": {"notes": ["VASP then ran HSE06 on seven of the defect's structures and on the perfect cell, with the atoms held. Those are the states that were stable in r²SCAN or might become so, with any other spin that lay lowest in PBEsol but that neither of the two could hold, and the hybrid hasn't tested any other charge. The valence-band top is the perfect cell's highest level, moved by r²SCAN's step from its k-point to the true top, and the gap of 5.6 eV is HSE06's by our DFT code. These values leave out spin–orbit coupling, which narrows the ground state's gap by 0.03 eV.", "As the Fermi level rises through the gap, the defect's charge goes from +4 to +2, then 0, then −1, then −2. (+4/+2) lies 3.62 eV above the valence-band top and 1.94 eV below the conduction-band bottom. It takes more than one electron at once, but there the charge +3 lies 0.04 eV higher, so near that a negative U isn't shown. (+2/0) lies 4.61 eV above the valence-band top and 0.95 eV below the conduction-band bottom. It takes more than one electron at once, but there the charge +1 lies 0.03 eV higher, so near that a negative U isn't shown. (0/−1) lies 5.39 eV above the valence-band top and 0.18 eV below the conduction-band bottom. (−1/−2) lies 5.41 eV above the valence-band top and 0.15 eV below the conduction-band bottom.", "Counting from the valence-band top, the study from r²SCAN's energies, in the same gap, has (+4/+3) at 3.64 eV; (+3/+2) at 3.66 eV; (+2/0) at 4.59 eV; (0/−1) at 5.28 eV; (−1/−2) at 5.36 eV.", "At a charge of +4, it has 6 O at 1.95 to 2.04 Å, where Li had 6 O at 2.05 to 2.19 Å. At a charge of +2, it has 6 O at 1.99 to 2.20 Å, where Li had 6 O at 2.05 to 2.19 Å. At a charge of 0, it has 6 O at 2.07 to 2.21 Å, where Li had 6 O at 2.05 to 2.19 Å. At a charge of −1, with one unpaired electron and 76% of the atoms' spin on two Ta, it has 6 O at 2.14 to 2.23 Å, where Li had 6 O at 2.05 to 2.19 Å. At a charge of −2, it has 6 O at 2.17 to 2.28 Å, where Li had 6 O at 2.05 to 2.19 Å.", "Where Ta has a partly filled d or f shell, its levels are less sure, since its structures and spins come from semilocal functionals, and a hybrid too can misplace such a shell. That near the conduction-band bottom, and at so high a charge, (−1/−2) may not lie in the gap at all, given the error of the correction for the cell's size.", "The charge −1 is stable by only 0.01 eV, which is within this method's error, so it may not be stable at all. In the study in r²SCAN, the last electron at a charge of −1 and −2 is bound hardly more deeply, if at all, than one that traps itself in the perfect crystal, which gains 0.37 eV with its self-interaction avoided. So it may belong or pass to the host, and those charges may not be stable. In such a compound of Ta, HSE06's gap may be too wide as well as too narrow, and the levels' depths err with it."]}, "run_times": {"this_property": ["Our DFT code, r²SCAN single point (76 atoms, 16 k-points): 16 s on 16 vCPUs (AMD EPYC).", "Our DFT code, HSE06 single point with band energies (76 atoms, 12 k-points, bands at 6 k-points): 6.6 min on 32 vCPUs (AMD EPYC).", "Our DFT code, r²SCAN single point with band energies (76 atoms, 30 k-points, bands at 4 k-points): 20 s on 16 vCPUs (AMD EPYC).", "Our DFT code, r²SCAN DFPT Γ-point phonons, permittivity and Born charges with their ground state (76 atoms, 16 k-points, further k-points of its own for the field's response): 7.3 min on 16 vCPUs (AMD EPYC).", "pydefect, finite-size charge corrections, 36 runs: 2 to 4 s each on 4 vCPUs, summing to 2.0 min.", "Its runs, timed or not, include those on the perfect crystal, and the semilocal search for the defect's structures."]}}